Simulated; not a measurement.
{"material": "amorphous SiO₂/largely crystalline HfO₂ with an oxide layer of 75% Pa and 25% In", "family": "dipole layers between amorphous silica and largely crystalline hafnia", "design": {"dopant": "In", "codopant": "Pa", "share": 75}, "added_cations_1e14_per_cm2": {"In": 1.81, "Pa": 5.44}, "method": "Learned potentials made this structure. NEP89 quenched the two films, and PET-MAD relaxed them, and then, with every mass set to 25 u, melted the middle of the stack at 5000 K, held it at 3200 K for 4.5 ps, cooled it to 1400 K in 9 ps and then to 100 K, and relaxed it. r²SCAN at 500 eV (PAW, Γ point, dipole correction) then relaxed it for up to 12 steps, towards 0.12 eV/Å. Atoms tagged 0 stayed where the potentials put them, and those tagged 2 moved as one body. The undoped stacks' and crystalline oxides' values were calculated beforehand in the DFT code, with the same PAW files. A threshold shift is the vacuum step of a blank, which is the same stack with a layer of HfO₂, less this stack's.", "check_against_measurements": "This method missed its check: for six elements, differences between mean shifts were 0.32 V off, where 0.25 was allowed and predicting no change gives 0.44. That supports a large change's direction, and not its size. The other quantities are unchecked. No measured shift was compared for In. No measured shift was compared for Pa.", "limits": "There is no silicon channel, gate metal or fixed charge, and the layer was put at the interface by hand. The potentials have no explicit long-range electrostatics. PET-MAD's energies favour large dipoles more than r²SCAN's do, so it probably exaggerates differences between layers. The slab's free faces can set its gap. The melt's height is fixed by an assumed volume for each oxide, which the added thickness mostly repeats.", "note": "This is one small glass. Its step scatters from glass to glass by 0.6 to 1.2 V, depending on the layer, so only the mean of many is a prediction. A state's shares are as the DFT code divides it among the atoms, and another division would give other shares.", "zero_of_the_shifts": "The blank only adds HfO₂ to HfO₂, which should shift nothing, yet its vacuum step lies 0.26 ± 0.05 V from that of the stack with no layer, for an unknown cause. So the zero of these shifts is unsure by about that much, and those from the blank were mostly more negative than the measured ones. This layer's mean shift is negative from the blank and positive from the stack with no layer, so the calculation doesn't show which way it moves a threshold.", "threshold_shift_of_all_cells_V": {"mean": -0.176, "standard_error": 0.06, "cells": 127, "mean_from_the_stack_with_no_layer": 0.085}, "r2SCAN": {"vacuum_step_hafnia_less_silica_eV": -1.27, "slab_gap_eV": 2.227, "highest_filled_state_shares": {"Si": 0.0, "O": 0.94, "Hf": 0.05, "Pa": 0.0, "In": 0.0}, "lowest_empty_state_shares": {"Si": 0.0, "O": 0.09, "Hf": 0.0, "Pa": 0.9, "In": 0.0}, "threshold_shift_V": -0.103, "largest_force_left_eV_per_angstrom": 0.072, "dopants": {"In": {"effective_coordination_number": 3.88, "oxygen_bond_angstrom": 2.127, "share_of_its_oxygens_on_Si": 0.29, "share_of_its_oxygens_on_Hf": 0.29}, "Pa": {"effective_coordination_number": 5.72, "oxygen_bond_angstrom": 2.205, "share_of_its_oxygens_on_Si": 0.38, "share_of_its_oxygens_on_Hf": 0.45}}, "Si_O_Si_bridges": 43, "oxygens_on_one_Si": 11, "O_O_bonds": 0}, "structure_from_the_learned_potentials": {"cell_angstrom": [10.5, 10.5, 29.0], "elements": "Si Si Si O Si O Si O O O O Si Si Si Si O O Si O Si Si O O Si O Si O O Si O O Si O Si O Si Si O Si Si Si O O O O O O O O Si O O O O Si O O O O O O O O O O O O O O O O O O Hf Hf O O O O O O O O O Hf O O O O O O O O Hf O O O Hf O Hf O O Hf O Hf Hf Hf O O O Hf O O Hf Hf O O Hf O O Hf Hf O O O Hf Hf O O Hf Hf O Hf O O O O Hf Hf O O Hf O O O Pa O O O O O Pa Pa In O O O O O O O O O In O Pa Pa Pa O O", "tags": "10111100011101110101110110100110100001000111000001010100100100000101011121111211211122212221211122121122112222222211222211212111121121211212122111111111111111111111111111", "positions_angstrom": [[2.909, 6.688, 11.286], [4.583, 10.281, 5.954], [5.693, 6.085, 10.93], [6.123, 1.119, 13.53], [6.054, 8.001, 15.299], [8.094, 3.875, 9.956], [7.96, 3.932, 8.34], [3.571, 0.845, 5.196], [2.392, 4.998, 7.458], [1.09, 0.997, 10.195], [5.926, 6.84, 9.516], [8.695, 6.414, 11.888], [2.43, 1.911, 5.713], [2.506, 1.232, 11.056], [4.705, 3.034, 10.28], [3.355, 0.629, 9.754], [4.439, 0.126, 7.557], [10.281, 1.433, 12.64], [9.932, 1.533, 7.213], [8.489, 3.616, 11.511], [5.96, 2.497, 12.692], [4.482, 6.786, 11.74], [4.771, 2.489, 8.735], [10.346, 0.008, 10.299], [5.203, 4.56, 10.543], [3.667, 1.329, 8.359], [3.012, 6.439, 9.663], [2.744, 3.464, 5.285], [8.448, 7.494, 6.511], [9.328, 7.091, 13.236], [0.138, 9.046, 9.698], [3.612, 7.319, 6.241], [2.337, 5.376, 12.109], [7.721, 10.218, 5.773], [0.664, 5.128, 5.592], [2.115, 6.365, 8.29], [6.062, 6.389, 7.98], [7.304, 3.413, 12.623], [2.249, 4.91, 5.834], [8.604, 1.15, 8.066], [9.87, 1.815, 5.609], [3.168, 2.821, 10.942], [10.182, 10.4, 11.97], [9.106, 7.138, 10.487], [9.361, 3.34, 5.271], [0.924, 1.578, 5.144], [7.606, 2.42, 7.881], [9.434, 7.773, 7.789], [8.337, 8.736, 5.471], [10.06, 7.601, 9.258], [4.711, 6.505, 7.12], [5.684, 2.082, 11.145], [7.852, 10.403, 7.385], [5.553, 6.436, 15.652], [9.651, 4.77, 6.015], [9.295, 4.494, 7.588], [0.651, 6.451, 8.973], [6.132, 10.405, 5.428], [3.072, 6.178, 5.185], [9.322, 4.92, 11.959], [4.128, 8.732, 5.655], [7.008, 7.414, 7.205], [8.808, 6.131, 5.681], [6.715, 4.896, 7.969], [2.352, 7.602, 7.251], [1.333, 1.951, 12.426], [8.712, 0.802, 5.029], [3.274, 0.382, 12.264], [2.51, 1.845, 7.34], [9.058, 0.664, 9.54], [7.06, 6.235, 11.813], [9.414, 2.329, 11.627], [8.47, 1.711, 23.897], [2.887, 6.893, 19.817], [8.173, 10.402, 19.783], [2.678, 1.888, 14.666], [1.703, 0.062, 18.269], [8.44, 3.462, 21.943], [5.239, 8.934, 16.349], [9.577, 5.226, 20.279], [0.786, 8.697, 23.971], [3.748, 7.265, 17.978], [4.241, 5.238, 20.282], [1.729, 3.421, 18.16], [4.595, 5.199, 22.427], [8.474, 8.703, 23.907], [8.437, 10.45, 21.951], [1.927, 8.764, 20.118], [5.714, 3.453, 22.131], [3.224, 1.704, 23.909], [8.443, 6.961, 21.941], [4.32, 1.759, 20.421], [0.47, 6.956, 22.142], [3.215, 3.495, 19.878], [4.664, 3.32, 13.262], [7.027, 5.078, 20.113], [3.226, 8.694, 23.897], [7.184, 6.952, 23.523], [1.862, 1.784, 20.102], [9.85, 5.207, 22.428], [5.638, 8.662, 13.887], [3.135, 4.466, 15.534], [7.179, 3.457, 23.523], [3.191, 6.933, 21.949], [7.926, 6.788, 19.828], [3.143, 0.085, 19.857], [9.85, 8.702, 22.44], [3.185, 10.456, 21.952], [3.186, 3.444, 21.943], [3.224, 5.19, 23.903], [9.851, 1.705, 22.435], [0.784, 1.705, 23.965], [0.781, 5.205, 23.961], [7.182, 10.454, 23.531], [5.487, 8.752, 18.447], [4.608, 0.174, 18.416], [0.462, 3.455, 22.145], [1.935, 10.451, 23.54], [6.035, 8.7, 23.955], [0.464, 10.452, 22.157], [8.11, 3.472, 19.812], [7.041, 5.499, 17.031], [6.029, 5.204, 23.952], [9.583, 3.356, 18.33], [8.471, 5.211, 23.894], [0.286, 5.123, 18.619], [6.125, 1.591, 17.691], [7.036, 8.724, 19.95], [7.085, 1.695, 19.56], [1.934, 6.947, 23.534], [0.504, 8.896, 18.722], [8.778, 6.092, 18.013], [4.594, 1.704, 22.433], [6.434, 6.928, 18.294], [6.032, 1.71, 23.956], [9.562, 1.667, 20.318], [7.681, 8.054, 15.601], [4.602, 8.698, 22.43], [0.409, 1.73, 18.734], [5.71, 10.454, 22.146], [9.958, 8.419, 16.941], [1.934, 3.451, 23.532], [5.716, 6.949, 22.132], [1.796, 5.115, 19.987], [7.108, 10.181, 17.862], [9.641, 3.21, 15.65], [9.651, 1.484, 14.127], [4.349, 2.976, 18.122], [4.375, 8.663, 20.199], [6.926, 3.64, 17.687], [9.623, 0.081, 18.285], [3.04, 2.45, 16.592], [4.392, 10.489, 14.117], [1.277, 8.688, 13.437], [8.311, 5.111, 15.439], [0.403, 1.82, 16.545], [4.891, 1.439, 16.035], [1.521, 7.023, 14.997], [0.207, 5.087, 16.5], [7.937, 1.513, 16.273], [2.034, 7.956, 11.734], [0.514, 3.916, 14.212], [2.772, 9.454, 14.656], [3.334, 6.504, 16.099], [1.121, 6.978, 18.438], [8.882, 10.151, 16.053], [2.526, 3.72, 13.359], [9.889, 6.792, 15.372], [10.145, 9.309, 14.615], [9.592, 8.708, 20.161]]}, "structure_after_r2SCAN": {"cell_angstrom": [10.5, 10.5, 29.0], "elements": "Si Si Si O Si O Si O O O O Si Si Si Si O O Si O Si Si O O Si O Si O O Si O O Si O Si O Si Si O Si Si Si O O O O O O O O Si O O O O Si O O O O O O O O O O O O O O O O O O Hf Hf O O O O O O O O O Hf O O O O O O O O Hf O O O Hf O Hf O O Hf O Hf Hf Hf O O O Hf O O Hf Hf O O Hf O O Hf Hf O O O Hf Hf O O Hf Hf O Hf O O O O Hf Hf O O Hf O O O Pa O O O O O Pa Pa In O O O O O O O O O In O Pa Pa Pa O O", "tags": "10111100011101110101110110100110100001000111000001010100100100000101011121111211211122212221211122121122112222222211222211212111121121211212122111111111111111111111111111", "positions_angstrom": [[2.913, 6.766, 11.222], [4.583, 10.281, 5.954], [5.683, 6.12, 10.91], [6.135, 1.164, 13.471], [6.034, 8.135, 15.029], [8.067, 3.897, 9.95], [7.96, 3.932, 8.34], [3.571, 0.845, 5.196], [2.392, 4.998, 7.458], [1.085, 1.033, 10.112], [5.927, 6.872, 9.506], [8.672, 6.458, 11.828], [2.43, 1.911, 5.713], [2.479, 1.259, 11.008], [4.723, 3.068, 10.252], [3.359, 0.637, 9.753], [4.439, 0.126, 7.557], [10.276, 1.464, 12.578], [9.932, 1.533, 7.213], [8.496, 3.66, 11.482], [5.984, 2.553, 12.651], [4.469, 6.805, 11.728], [4.771, 2.489, 8.735], [10.366, 0.015, 10.234], [5.191, 4.598, 10.512], [3.667, 1.329, 8.359], [3.051, 6.481, 9.62], [2.744, 3.464, 5.285], [8.448, 7.494, 6.511], [9.316, 7.175, 13.139], [0.172, 9.052, 9.66], [3.612, 7.319, 6.241], [2.273, 5.459, 11.997], [7.721, 10.218, 5.773], [0.664, 5.128, 5.592], [2.115, 6.365, 8.29], [6.062, 6.389, 7.98], [7.337, 3.456, 12.621], [2.249, 4.91, 5.834], [8.604, 1.15, 8.066], [9.87, 1.815, 5.609], [3.177, 2.85, 10.916], [10.232, 10.426, 11.915], [9.068, 7.172, 10.43], [9.361, 3.34, 5.271], [0.924, 1.578, 5.144], [7.606, 2.42, 7.881], [9.434, 7.773, 7.789], [8.337, 8.736, 5.471], [10.07, 7.609, 9.239], [4.711, 6.505, 7.12], [5.727, 2.133, 11.101], [7.852, 10.403, 7.385], [5.503, 6.599, 15.424], [9.651, 4.77, 6.015], [9.295, 4.494, 7.588], [0.661, 6.449, 8.994], [6.132, 10.405, 5.428], [3.072, 6.178, 5.185], [9.322, 4.971, 11.901], [4.128, 8.732, 5.655], [7.008, 7.414, 7.205], [8.808, 6.131, 5.681], [6.715, 4.896, 7.969], [2.352, 7.602, 7.251], [1.32, 1.984, 12.332], [8.712, 0.802, 5.029], [3.223, 0.415, 12.223], [2.51, 1.845, 7.34], [9.049, 0.658, 9.539], [7.043, 6.254, 11.802], [9.409, 2.363, 11.575], [8.413, 1.96, 23.6], [2.859, 7.136, 19.53], [8.141, 10.637, 19.505], [2.69, 2.023, 14.482], [1.703, 0.32, 17.989], [8.382, 3.711, 21.645], [5.268, 9.172, 16.032], [9.528, 5.476, 19.973], [0.728, 8.946, 23.673], [3.739, 7.499, 17.684], [4.199, 5.483, 19.972], [1.708, 3.667, 17.937], [4.537, 5.449, 22.129], [8.416, 8.953, 23.609], [8.38, 10.7, 21.653], [1.882, 8.996, 19.843], [5.657, 3.702, 21.833], [3.167, 1.953, 23.612], [8.386, 7.211, 21.644], [4.279, 2.013, 20.117], [0.412, 7.205, 21.844], [3.174, 3.748, 19.597], [4.688, 3.395, 13.171], [7.0, 5.345, 19.772], [3.168, 8.944, 23.6], [7.126, 7.202, 23.226], [1.817, 2.01, 19.85], [9.793, 5.457, 22.131], [5.569, 8.747, 13.616], [3.061, 4.565, 15.32], [7.121, 3.706, 23.226], [3.134, 7.182, 21.652], [7.913, 7.056, 19.531], [3.127, 0.33, 19.572], [9.793, 8.952, 22.142], [3.127, 10.706, 21.655], [3.128, 3.693, 21.646], [3.166, 5.44, 23.606], [9.793, 1.954, 22.138], [0.726, 1.955, 23.668], [0.723, 5.455, 23.664], [7.124, 10.704, 23.234], [5.451, 8.975, 18.16], [4.616, 0.387, 18.162], [0.405, 3.704, 21.847], [1.878, 10.7, 23.243], [5.977, 8.95, 23.657], [0.406, 10.702, 21.86], [8.061, 3.719, 19.53], [6.994, 5.713, 16.772], [5.972, 5.453, 23.655], [9.54, 3.598, 18.033], [8.413, 5.461, 23.596], [0.26, 5.368, 18.342], [6.128, 1.835, 17.416], [6.989, 8.986, 19.666], [7.056, 1.917, 19.274], [1.876, 7.196, 23.236], [0.49, 9.146, 18.456], [8.777, 6.344, 17.685], [4.536, 1.954, 22.135], [6.455, 7.202, 17.986], [5.974, 1.959, 23.658], [9.506, 1.927, 20.032], [7.652, 8.196, 15.336], [4.544, 8.948, 22.133], [0.372, 1.979, 18.498], [5.652, 10.703, 21.849], [9.772, 8.67, 16.794], [1.877, 3.7, 23.234], [5.658, 7.199, 21.835], [1.744, 5.39, 19.719], [7.117, 10.4, 17.534], [9.595, 3.431, 15.471], [9.625, 1.479, 14.056], [4.32, 3.2, 17.841], [4.33, 8.886, 19.901], [6.878, 3.871, 17.432], [9.614, 0.338, 18.019], [2.986, 2.59, 16.402], [4.384, 10.557, 14.029], [1.269, 8.847, 13.303], [8.305, 5.296, 15.224], [0.396, 2.055, 16.328], [4.823, 1.579, 15.838], [1.444, 7.175, 14.798], [0.18, 5.265, 16.226], [7.93, 1.808, 16.063], [2.054, 8.048, 11.642], [0.489, 3.902, 14.013], [2.755, 9.543, 14.585], [3.235, 6.655, 15.852], [1.093, 7.228, 18.091], [8.84, 10.389, 15.85], [2.52, 3.781, 13.166], [9.811, 7.044, 15.271], [10.094, 9.369, 14.486], [9.552, 8.943, 19.868]]}, "run_times": ["melt and quench of 2 cells with the learned potential PET-MAD, 64 runs (170 atoms): 4,447 to 6,312 s each on 4 vCPUs (AMD EPYC).", "r²SCAN relaxation, 128 runs (170 atoms): 335 to 3,341 s each on 16 vCPUs (AMD EPYC, Intel Xeon).", "HSE06 single point, 4 runs (170 atoms): 583 to 734 s each on 16 vCPUs (AMD EPYC)."]}